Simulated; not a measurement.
{"formula": "BiCoPa2O8", "space_group": "I-4", "property": "band gap", "method": {"name": "HSE06, without phonons or spin–orbit coupling, but for the values that name the coupling", "program": "dft", "known_error": "In our tests on 44 magnetic insulators of 3d metals, HSE06 missed the measured gap, mostly an edge of absorption, by 0.7 eV on average, and was usually too wide."}, "notes": ["Whether the gap is direct is judged in the zone of the magnetic cell, which is twice as large as the crystal's primitive cell and folds its bands.", "That is with the moments along c, and is only an estimate, since a magnet's band edges may be other states in the two methods.", "The remaining notes are on the crystal's structure and ground state.", "Few compounds of Pa have been made, so a missing competing phase is likelier than usual.", "r²SCAN+U can choose the wrong magnetic order, or give one to a crystal that really has none."], "structure": {"cell": {"a": 5.366, "c": 10.889}, "sites": [["Bi", "2a", 0, 0, 0], ["Co", "2c", 0, 0.5, 0.25], ["Pa", "2b", 0, 0, 0.5], ["Pa", "2d", 0, 0.5, 0.75], ["O", "8g", 0.1893, 0.292, 0.599], ["O", "8g", 0.2037, 0.2702, 0.3416]], "relaxed_in": "r²SCAN+U (U = 2.3 eV on Co)", "starting_structure": "a calculated one from the Alexandria database"}, "values": {"band_gap_eV": 2.1, "gap_type": "direct", "least_direct_gap_eV": 2.1, "band_gap_with_spin_orbit_eV": 2.03, "sizes_of_the_largest_moments_within_atomic_spheres_μB": {"Co": 3.02, "O": 0.15}}, "ground_state": {"method": "r²SCAN+U", "program": "dft", "energy_above_hull_meV_per_atom": 98, "band_gap_eV": 1.1, "band_gap_with_spin_orbit_eV": 1.03, "magnetic_order": "antiferromagnetic"}, "notes_on_the_results": {"notes": ["The gap with spin–orbit coupling is HSE06's, less the 0.07 eV that the coupling takes from the gap in r²SCAN+U on this structure.", "The coupling changes the ground state's gap by at most a third, and on average narrows its direct gaps by under a third of the least one, so the bands are taken not to be inverted by it."]}, "run_times": {"this_property": ["HSE06 single point with band energies (24 atoms, 24 k-points, bands at 7 k-points, spin-polarised): 12 min on 16 vCPUs (Intel Xeon)."]}}